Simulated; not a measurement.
{"formula": "CdPtBr5", "space_group": "C2/c", "property": "electric field gradients and quadrupole couplings", "method": {"name": "r²SCAN+rVV10", "program": "dft", "known_error": "In our tests on 74 crystals, none a known magnet or with a U, 83 quadrupole couplings lay typically 10% from the measured ones, but small ones can be far off, and in four salts with nearly degenerate d orbitals Fe's Mössbauer splittings were mostly 1.6 to 3 times too large."}, "notes": ["The gradients are for atoms at rest. Vzz is the tensor's principal value of largest size. A coupling is the size of eQVzz/h, for the isotope's tabulated quadrupole moment Q (Stone, IAEA, INDC(NDS)-0833, 2021). A site's number counts its element's sites in the structure's order.", "Spin–orbit coupling is left out, which can move the gradients at and beside Pt. In our tests it moved some heavy elements' by next to nothing, and Bi's in Bi₂Se₃ by over half.", "The gradients are those of the magnetic state, whose order, uneven filling of the orbitals or slight distortion can give a site a gradient or an asymmetry that the structure's symmetry forbids. Where it makes a site's atoms differ, the largest is given. An NQR line leaves out the hyperfine field of that order, which would split it.", "The remaining notes are on the crystal's structure and ground state.", "The ground state leaves out spin–orbit coupling, which may narrow its gap.", "r²SCAN+rVV10 can choose the wrong magnetic order, or give one to a crystal that really has none."], "caution": "The crystal's structure or ground state is in some doubt; see the notes after the results.", "values": {"sites": {"Cd": {"Vzz_1e21_V_per_m2": 10.2, "asymmetry": 0.29}, "Pt": {"Vzz_1e21_V_per_m2": null}, "Br1": {"Vzz_1e21_V_per_m2": 50.9, "asymmetry": 0.65, "Vzz_axis": "towards a neighbouring Pt", "isotope": "79Br", "quadrupole_coupling_size_MHz": 380, "highest_NQR_line_MHz": 203}, "Br2": {"Vzz_1e21_V_per_m2": 46.3, "asymmetry": 0.56, "Vzz_axis": "towards a neighbouring Pt", "isotope": "79Br", "quadrupole_coupling_size_MHz": 346, "highest_NQR_line_MHz": 182}, "Br3": {"Vzz_1e21_V_per_m2": 41.5, "asymmetry": 0.71, "Vzz_axis": "towards a neighbouring Pt", "isotope": "79Br", "quadrupole_coupling_size_MHz": 310, "highest_NQR_line_MHz": 168}}}, "structure": {"cell": {"a": 9.832, "b": 8.581, "c": 10.003, "beta": 112.1}, "sites": [["Cd", "4e", 0, 0.0667, 0.25], ["Pt", "4c", 0.25, 0.25, 0], ["Br", "4e", 0, 0.7466, 0.25], ["Br", "8f", 0.0973, 0.3165, 0.1374], ["Br", "8f", 0.2063, 0.0298, 0.5174]], "relaxed_in": "r²SCAN+rVV10", "starting_structure": "a calculated one from the Alexandria database"}, "ground_state": {"method": "r²SCAN+rVV10", "program": "dft", "energy_above_hull_meV_per_atom": 41, "magnetic_order": "antiferromagnetic"}, "notes_on_the_results": {"notes": ["In 10²¹ V/m², Vzz comes out as −2.85 (asymmetry 0.41) at Pt. That isn't given as a value, since it's what is left of large parts that cancel, on which our codes have disagreed.", "By Löwdin's projections, Br1's p orbital along the axis of Vzz holds 1.52 electrons, and the two across it 1.92 each on average; Br2's p orbital along the axis of Vzz holds 1.53 electrons, and the two across it 1.92 each on average; Br3's p orbital along the axis of Vzz holds 1.54 electrons, and the two across it 1.91 each on average. These counts move charge from anions to cations, so they compare only between sites with like neighbours, and to about 0.03 electron. In our tests such counts followed large changes of a gradient, but not always those of about 10%.", "The remaining notes are on the crystal's structure and ground state.", "In r²SCAN+rVV10, a gap as narrow as this crystal's is often half the real one, or less."]}, "run_times": {"this_property": ["r²SCAN+rVV10 single point with electric field gradients (28 atoms, 120 k-points, spin-polarised): 3.3 min on 16 vCPUs (Intel Xeon).", "r²SCAN+rVV10 single point (28 atoms, 120 k-points, spin-polarised): 3.4 min on 16 vCPUs (Intel Xeon).", "Together these used 1.8 vCPU-hours."]}}